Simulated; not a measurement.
{"material": "amorphous C₉₅Si₅ at 2.289 g/cm³", "nominal_atomic_percent": {"C": 95.0, "Si": 5.0}, "how_its_cells_were_made": "Learned potentials (NEPs) cooled 6 melts of about 100 atoms (starting temperature 4500 to 5100 K) at 160 to 180 K/ps, at the stated density. Of several coolings of each, the amorphous one of lowest energy was annealed by the learned potential PET-MAD. The amorphous ones were 3 from NEP89. VASP, in r²SCAN+rVV10 without spin, then relaxed each glass's atoms at 0 K. Springs hindered gas molecules from forming while it was hot. The density is an input. So fast a quench leaves far more dangling bonds than a real film has, and the composition may really crystallise or unmix.", "cells": 3, "density": {"method": "It's an input.", "g_per_cm3": 2.29}, "pressure": {"method": "The static pressure at that density, in r²SCAN+rVV10 by our DFT code.", "known_error": "It was within 1.5 GPa of VASP's in 19 films. It depends on the quench, and isn't a prediction of a deposited film's stress.", "gpa": 2.8}, "thermal_conductivity": {"method": "Calculated by the harmonic theory of Allen and Feldman, in r²SCAN+rVV10 without spin, by our plane-wave PAW DFT code. That relaxed each cell's atoms again at its volume, to 0.003 eV/Å, and found its force constants by perturbation theory, at 500 eV and the k-point (¼, ¼, ¼). They were interpolated to 4×4×4 wavevectors. The long-ranged forces of the Born charges are left out in every cell, where the filled and empty levels at that k-point, which may be a defect's, lie within 0.5 eV, and the levels there are smeared by 0.05 eV. A mode's diffusivity sums its couplings to the others by the heat flux, and we gave that sum's delta function a Gaussian's standard deviation of 2.5 to 2.6 meV, which is four spacings of the lower half of the modes. The modes have Bose–Einstein statistics, and the structure is frozen at every temperature. Anharmonicity, the long free paths of sound waves, any electrons' heat and a film's interfaces are left out.", "known_error": "It failed its check, and can read far too low. For 17 films of silicon nitride, silicon and carbon at room temperature, it gave a median 0.7 of the measured value, and 0.4 to 1.0 for eight in ten. It told them apart no better than one constant does. Hydrogenated silicon came out at a third of the measured value, and a bulk diamond-like carbon at under a tenth. Three carbon films read 0.8 to 1.5 at room temperature, and 0.4 to 0.9 at 100 K.", "numerical_tests": "In tests on ten networks' cells, more k-points moved the value at 300 K by 1% or less, and the Born charges' forces by up to 3%. Twice the atoms raised silicon's by 11%. VASP's force constants, with our own sum, agreed within about 1% in one cell.", "cautions": ["Some of these results are doubtful; see the notes after them."], "at_300_k_w_per_m_k": 1.64, "its_standard_error_over_the_cells": 0.07, "by_cell_at_300_k_w_per_m_k": {"1": 1.57, "2": 1.57, "3": 1.78}, "thermal_diffusivity_at_300_k_mm2_per_s": 0.939, "by_temperature_w_per_m_k": {"100 K": 0.449, "150 K": 0.79, "200 K": 1.11, "250 K": 1.4, "300 K": 1.64, "400 K": 2.0, "500 K": 2.25, "600 K": 2.41}, "notes_on_the_results": {"cautions": ["In every cell, halving or doubling the Gaussian changes the value at 100 K by 14 to 18%."]}}, "minimum_thermal_conductivity": {"method": "Cahill and Pohl's formula, for comparison, with the speeds of sound from Voigt's averages of VASP's r²SCAN+rVV10 elastic constants. For those a learned potential proposed how the ions follow a strain.", "known_error": "For 17 films, the value at 300 K was a median 0.75 of the measured one, and 0.55 to 1.5 for eight in ten. It told them apart no better than one constant does.", "longitudinal_and_transverse_speeds_km_per_s": [11.5, 6.53], "at_300_k_w_per_m_k": 1.7, "at_high_temperature_w_per_m_k": 3.1}, "thermodynamics": {"method": "Our harmonic sums over the same r²SCAN+rVV10 modes of our DFT code, at constant volume.", "known_error": "They weren't checked against measurements. They leave out anharmonicity, expansion, the glass transition and the configurational entropy.", "heat_capacity_j_per_g_k": {"100 K": 0.147, "150 K": 0.297, "200 K": 0.458, "250 K": 0.616, "300 K": 0.764, "400 K": 1.02, "500 K": 1.22, "600 K": 1.37}, "vibrational_entropy_at_300_k_j_per_k_and_mole_of_atoms": 6.51, "zero_point_energy_mev_per_atom": 157.0}, "vibrations": {"method": "Our sums over the same harmonic r²SCAN+rVV10 modes and Allen–Feldman diffusivities of our DFT code, with the cells pooled. A participation ratio is 1 where all atoms share a mode's energy equally.", "known_error": "They weren't checked against measurements. In four cells of various glasses, VASP's wavenumbers agreed within about 5 cm⁻¹ (root mean square). So small a cell describes the lowest band poorly, and overstates a localised mode's participation ratio.", "columns": ["per cent of the modes", "their mean diffusivity in mm²/s", "per cent of the conductivity at 300 K", "their mean participation ratio at Γ"], "by_wavenumber_per_cm": {"0 to 100": [0.8, 2.734, 5.5, 0.04], "100 to 200": [3.9, 1.37, 13.8, 0.4], "200 to 300": [5.8, 1.199, 16.8, 0.43], "300 to 400": [7.4, 1.008, 16.1, 0.43], "400 to 500": [8.0, 0.876, 13.2, 0.45], "500 to 600": [8.0, 0.872, 10.9, 0.51], "600 to 700": [9.3, 0.765, 9.1, 0.51], "700 to 800": [9.4, 0.665, 6.4, 0.48], "800 to 900": [5.9, 0.732, 3.4, 0.43], "900 to 1000": [4.6, 0.737, 2.0, 0.34], "1000 to 1100": [4.6, 0.572, 1.2, 0.34], "1100 to 1200": [5.2, 0.4, 0.7, 0.33], "1200 to 1300": [5.8, 0.265, 0.4, 0.32], "1300 to 1400": [7.0, 0.178, 0.2, 0.26], "1400 to 1500": [7.1, 0.127, 0.1, 0.22], "1500 to 1600": [4.8, 0.087, 0.0, 0.14], "1600 to 1700": [2.2, 0.038, 0.0, 0.06], "2000 to 2100": [0.2, 0.0, 0.0, 0.02], "2100 to 2200": [0.1, 0.0, 0.0, 0.02]}}, "notes_on_the_results": {"remarks": ["3 of the 6 melts ended with crystallites or stacked layers, and are left out."]}, "run_times": ["r²SCAN+rVV10 relaxation, perturbation theory and Allen–Feldman sums in our DFT code, 3 runs (100 atoms): 358 to 665 s each on 16 vCPUs (AMD EPYC)."]}